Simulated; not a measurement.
{"formula": "C15H12N2O4", "space_group": "P-1", "property": "effective masses", "method": {"name": "r²SCAN+rVV10 without spin–orbit coupling or phonons, as the bare bands' conductivity masses, averaged over each edge's carriers at 300 K", "program": "The DFT code and BoltzTraP2 26.3.1"}, "notes": ["A carrier's mass is the harmonic mean over directions.", "The distance to the next band is the least at one k-point, among the states within 0.1 eV of the edge.", "A density-of-states mass gives the effective density of states at 300 K, and can lie under the conductivity mass where a band isn't parabolic.", "Values are capped at 50 mₑ. A heavier mass is only rough, and the interpolation's noise can make it far too light.", "Coordinates of k are in the reciprocal axes of the conventional cell."], "caution": "The crystal's structure or ground state is in some doubt; see the notes after the results.", "values": {"electron_mass_mₑ": 24, "electron_masses_by_direction_mₑ": {"along a": 9.2, "at 10° from b": "over 50", "normal to the ab plane": "over 50"}, "electron_density_of_states_mass_mₑ": 12, "effective_density_of_conduction_states_at_300_K_per_cm3": 1.1e+21, "conduction_bottom_at": "zone-boundary point k = (0.5, 0, 0.5)", "distance_to_the_next_conduction_band_eV": 0.09, "hole_mass_mₑ": 25, "hole_masses_by_direction_mₑ": {"at 19° from [110]": 14, "at 18° from [1−11]": 34, "at 13° from [1−1−1]": "over 50"}, "hole_density_of_states_mass_mₑ": 9.3, "effective_density_of_valence_states_at_300_K_per_cm3": 7.1e+20, "valence_top_at": "zone-boundary point k = (0.5, 0.5, 0.5)", "distance_to_the_next_valence_band_eV": 0.05}, "structure": {"cell": {"a": 6.064, "b": 9.626, "c": 11.602, "alpha": 77.34, "beta": 73.21, "gamma": 79.47}, "sites": [["C", "2i", -0.0111, 0.1957, 0.4205], ["C", "2i", 0.0231, 0.9605, 0.8413], ["C", "2i", 0.0777, 0.0606, 0.2598], ["C", "2i", 0.1113, 0.6502, 0.4299], ["C", "2i", 0.0923, 0.2931, 0.6055], ["C", "2i", 0.1648, 0.699, 0.5212], ["C", "2i", 0.1639, 0.3967, 0.1108], ["C", "2i", 0.1943, 0.1387, 0.454], ["C", "2i", 0.2015, 0.5342, 0.1122], ["C", "2i", 0.2434, 0.1878, 0.5471], ["C", "2i", 0.2744, 0.1273, 0.15], ["C", "2i", 0.3108, 0.277, 0.1489], ["C", "2i", 0.3895, 0.5497, 0.1517], ["C", "2i", 0.4658, 0.5678, 0.8058], ["C", "2i", 0.4934, 0.2964, 0.1925], ["H", "2i", 0.0203, 0.3813, 0.079], ["H", "2i", 0.0898, 0.6287, 0.0833], ["H", "2i", 0.1366, 0.9613, 0.3153], ["H", "2i", 0.1334, 0.3298, 0.6778], ["H", "2i", 0.2281, 0.5651, 0.388], ["H", "2i", 0.1881, 0.1006, 0.9784], ["H", "2i", 0.3232, 0.6563, 0.5493], ["H", "2i", 0.3159, 0.0581, 0.4083], ["H", "2i", 0.3237, 0.5515, 0.7734], ["H", "2i", 0.4014, 0.1427, 0.5748], ["H", "2i", 0.3966, 0.7964, 0.7746], ["H", "2i", 0.4387, 0.0563, 0.1405], ["O", "2i", 0.0775, 0.8437, 0.6698], ["O", "2i", 0.1861, 0.0177, 0.8411], ["O", "2i", 0.3157, 0.7964, 0.1058], ["O", "2i", 0.3899, 0.2955, 0.8202], ["N", "2i", 0.1381, 0.1088, 0.0691], ["N", "2i", 0.441, 0.6932, 0.146]], "relaxed_in": "r²SCAN+rVV10", "starting_structure": "a measured one from the Crystallography Open Database"}, "ground_state": {"method": "r²SCAN+rVV10", "program": "dft", "energy_above_hull_meV_per_atom": 345, "magnetic_order": "none"}, "notes_on_the_results": {"notes": ["The conduction band comes within 0.02 eV of its bottom at the zone-boundary point k = (0.5, 0.5, 0.5) too.", "Electrons, whose edge lies at the zone-boundary point k = (0.5, 0, 0.5): 9.22 mₑ along a, 64 at 10° from b and 1100 normal to the ab plane, with a harmonic mean of 24.0. Their band comes within 0.02 eV of that edge at the zone-boundary point k = (0.5, 0.5, 0.5), where the gap counts as direct. Their density-of-states mass, with all bands and valleys, is 12.4 mₑ. At the edge's own wavevector, the next band lies 0.14 eV higher. Among the states within 0.1 eV of the edge, that vertical distance falls to about 0.09 eV.", "Holes, whose edge lies at the zone-boundary point k = (0.5, 0.5, 0.5): 13.8 mₑ at 19° from [110], 34.2 at 18° from [1−11] and 54 at 13° from [1−1−1], with a harmonic mean of 25.0. Their density-of-states mass, with all bands and valleys, is 9.28 mₑ. At the edge's own wavevector, the next band lies 0.13 eV lower. Among the states within 0.1 eV of the edge, that vertical distance falls to about 0.05 eV.", "The remaining notes are on the crystal's structure and ground state.", "Its volume ends 8% smaller than in the measured structure from which it began. The calculation leaves out thermal and zero-point expansion.", "In our tests on crystals of molecules, so narrow a gap in r²SCAN+rVV10 was typically 25 to 40% narrower than HSE06's, which may itself be too narrow."], "on_the_method": {"known_error": "We have no test on crystals of molecules or on bands as narrow as its electrons' and holes', whose masses depend strongly on the functional, and whose real carriers often hop as small polarons."}}, "run_times": {"this_property": ["r²SCAN+rVV10 single point with band energies, 5 runs (66 atoms, 16 k-points): from 7 s (bands at 1 k-point) to 77 s (bands at 320 k-points) on 16 vCPUs (Intel Xeon), summing to 4.1 min.", "BoltzTraP2, band interpolation and Boltzmann transport (66 atoms, 4 bands, 128 irreducible k-points): 2 s on 4 vCPUs (Intel Xeon).", "Together these used 66 vCPU-minutes."]}}